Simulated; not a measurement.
{"formula": "ZnMn3O7", "space_group": "R-3", "property": "electronic permittivity and Born charges", "method": {"name": "HSE06 perturbation theory, with the ions held, on the structure from r²SCAN+U (U = 1.7 eV on Mn), in its magnetic order", "program": "dft", "known_error": "In our tests of HSE06 on 15 magnetic insulators, beside four in which it gave no value or didn't finish, the electronic permittivity was typically 6% from the measured one, and no crystal's mean error was much over 10%, except in two compounds of Eu, whose values were 20 and 51% too high."}, "notes": ["The indices and the reflectance, at normal incidence, hold well below the gap and above the vibrations, and the polarisability is by Clausius and Mossotti's relation. A single permittivity is a mean over directions, and the single index and the reflectance follow from the mean electronic permittivity. The principal indices are listed lowest first, and the birefringence is their spread.", "Tensors have x along a and y in the plane of a and b, and a Born tensor is that of the atom at its site's listed position, with a row for each direction of the field. An element's sites are numbered in the structure's order.", "The structure's stability wasn't tested in HSE06.", "The remaining notes are on the crystal's structure and ground state.", "In our tests on oxides, the gap in r²SCAN with a U missed measured ones by 0.5 eV on average, and was about as often too wide as too narrow.", "r²SCAN+U can choose the wrong magnetic order, or give one to a crystal that really has none."], "structure": {"cell": {"a": 7.561, "c": 14.253}, "sites": [["Zn", "6c", 0, 0, 0.1269], ["Mn", "18f", 0.0496, 0.2445, 0.6654], ["O", "6c", 0, 0, 0.2641], ["O", "18f", 0.0445, 0.2378, 0.4002], ["O", "18f", 0.0532, 0.2585, 0.9276]], "relaxed_in": "r²SCAN+U (U = 1.7 eV on Mn)", "starting_structure": "a calculated one from the Materials Project"}, "values": {"electronic_permittivity": 5.68, "refractive_index": 2.38, "principal_refractive_indices": [1.855, 2.607, 2.607], "birefringence": 0.752, "reflectance_below_the_gap": 0.167, "electronic_polarisability_Å3_per_formula_unit": 17.1, "electronic_permittivity_tensor": [[6.8, 0, 0], [0, 6.8, 0], [0, 0, 3.44]], "born_charges_e": [{"site": "Zn", "mean": 2.44, "tensor": [[2.2, 0.07, 0], [-0.07, 2.2, 0], [0, 0, 2.92]]}, {"site": "Mn", "mean": 4.21, "tensor": [[6.21, -0.16, 0.62], [-0.12, 4.86, -0.02], [0.41, -0.34, 1.56]]}, {"site": "O1", "mean": -2.32, "tensor": [[-2.58, 0.09, 0], [-0.09, -2.58, 0], [0, 0, -1.81]]}, {"site": "O2", "mean": -2.2, "tensor": [[-2.9, -0.07, 0.01], [-0.03, -2.97, -0.01], [0.05, -0.07, -0.73]]}, {"site": "O3", "mean": -2.05, "tensor": [[-3.1, -0.51, 0.22], [-0.48, -1.85, -0.71], [0.26, -0.46, -1.2]]}]}, "ground_state": {"method": "r²SCAN+U", "program": "dft", "energy_above_hull_meV_per_atom": 20, "magnetic_order": "ferromagnetic"}, "run_times": {"this_property": ["HSE06 single point (22 atoms, 3×3×3 k-mesh, spin-polarised): 32 s on 16 vCPUs (AMD EPYC).", "HSE06 DFPT permittivity and Born charges with their ground state (22 atoms, 3×3×3 k-mesh, spin-polarised): 10 min on 32 vCPUs (AMD EPYC).", "Together these used 5.5 vCPU-hours."]}}